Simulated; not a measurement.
{"title": "Dissociative adsorption, on bare W(110): TiCl₄ dissociates at its bond to Cl", "sort": "dissociative adsorption", "process": "Steps of this sort occur in chemical vapour and atomic layer deposition. These molecules and this surface are one of many combinations that were calculated for comparison, and need not be a working process.", "equation": "TiCl₄ → TiCl₃* + Cl*", "notation": "A star marks what is bound to the surface.", "surface": "bare W(110)", "molecules": ["TiCl₄, titanium tetrachloride"], "series": [{"series": "on several surfaces: TiCl₄ dissociates at its bond to Cl", "what_changes": "the surface", "here": "bare W(110)"}, {"series": "on bare W(110): MCl₄ dissociates at its bond to Cl", "what_changes": "the central atom M", "here": "Ti"}, {"series": "on bare W(110): TiL₄ dissociates at its bond to L", "what_changes": "the ligand L", "here": "Cl"}, {"series": "on bare W(110): TiCl₄ loses one Cl after another, the first as it arrives from the gas", "what_changes": "the number of ligands already lost", "here": 0}], "method": {"slab": "The slab was cut from the bulk crystal, with 4 atomic layers. The lowest 2 are held at the bulk's places. The cell has r²SCAN+rVV10's own lattice constants. For this record DFT relaxed all but the 32 held atoms of the slab's 64 (W₆₄), in a periodic cell of 10.95 by 10.95 Å at 109° (1.13 nm²) that is 27.5 Å high.", "dft": "Plane-wave PAW DFT in our DFT code, with a cutoff of 510 eV (around which the plane waves fade out), a 3×3 mesh of k-points centred on Γ, Gaussian smearing of 0.2 eV and a dipole correction. Each gas is one molecule in a box, at the same cutoff. Structures were converged on r²SCAN+rVV10's own forces, to 0.03 eV/Å unless a doubt says otherwise, by our optimiser, in which a learned potential only chooses the next point. Each energy is then a single point with a search for lower electronic states, magnetic ones included. The values in rev-vdW-DF2 and RPBE are such single points on r²SCAN+rVV10's structures, and not those methods' own minima or saddles. RPBE has no dispersion term, so can put a state that dispersion binds, as it does a large adsorbed molecule, far too high. The values on a finer k-mesh are single points on the same structures.", "search": "Paths were searched with the potential PET-MAD (PET-MAD-S 1.6, learned from r²SCAN without spin), with D3(BJ) added. From 8 choices of reacting atoms it relaxed 224 poses with the bonds half made, tried to climb from 32 of them to saddles, and drove the bonds from 20 other starts, and found 19 paths, repeats included. The choices were of these sorts: over one W atom; with the molecule's Ti brought to a W atom bonded to ten W, and its Cl to a W atom bonded to ten W; with only the ligand brought to a W atom bonded to ten W. A second learned potential made 180 further searches for saddles and relaxed 200 poses of the adsorbed gas. One of the lowest paths was then tried in DFT. A lower path, or another reaction altogether, may exist. Any barrier between the gas and the path's start wasn't searched for in DFT.", "zero_point_terms": "They are harmonic, from the vibrations of 7 atoms at and around the reacting bonds, with all the others held. Each is for r²SCAN+rVV10's own states, and needn't suit a method whose value is between others."}, "known_errors": ["This sort of step missed our check against measurements. Against 10 barriers from the gas to the dissociation of H₂, CH₄ and NH₃ on elemental metals, derived from experiments, r²SCAN+rVV10 was off by 0.34 eV on average (55% of their mean size), and too low in 9. Of 24 differences over 0.3 eV between those cases, r²SCAN+rVV10 had the right sign in 24, and was off by 0.26 eV (35%) on average. Most of the references are for a rigid face, where ours relaxes. That of H₂ on Ru is on the way in from the gas, where ours is a later saddle. No precursor was checked.", "In 97 random steps of this kind, searched with one potential, a second search with twice the tries found a path more than 0.1 eV lower, or one with no barrier, in 16, where barriers averaged 0.9 eV. Three slower ones hadn't ended, and neither search can find a mechanism that wasn't among its routes.", "On our structures, mostly of non-metals, VASP's single points repeated 133 of r²SCAN+rVV10's barriers to 0.008 eV on average (1% of their mean size), and 159 reaction energies to 0.012 eV (1%). A finer k-mesh moved such values by under 0.01 eV on average (under 1%), and by 0.17 eV at most.", "Energies are electronic ones, extrapolated to no smearing, with no zero-point, thermal or entropy terms and no spin–orbit coupling. They hold for this slab and coverage, and the slab's size wasn't varied for this case."], "doubts": ["Some of these results are doubtful; see the notes after them."], "reacting_bonds": {"site_and_mechanism": "with the molecule's Ti brought to a W atom bonded to ten W, and its Cl to a W atom bonded to ten W", "bonds_to_break": ["Ti65–Cl67"], "pairs_that_the_search_drew_together": ["Ti65–W52", "Cl67–W64"]}, "outcome": "No barrier was found along this path. DFT followed it downhill to the reacted state. It starts 0.47 eV below the reactants apart, with the gas's nearest atom 3.9 Å from one of the surface's. The gas can also stay whole, as the adsorbed complex, and the barrier from that is unknown.", "values": [{"quantity": "barrier from the path's start to its end", "definition": "No saddle was found, in r²SCAN+rVV10. The other methods didn't test that.", "eV": {"r²SCAN+rVV10": 0.0}}, {"quantity": "adsorption energy", "definition": "The energy of the adsorbed complex less that of the reactants apart. It's negative where the gas binds, before it reacts. Places near the reacting sites were searched, and DFT also began from the lowest pose of a separate search over the whole face.", "eV": {"r²SCAN+rVV10": -3.78, "rev-vdW-DF2": -3.39, "RPBE": -1.59, "r²SCAN+rVV10 on a finer k-mesh": -3.73}, "agreement": "The slab's 2 methods with dispersion agree on the sign, and span 0.39 eV, or 10% of r²SCAN+rVV10's value. RPBE, without dispersion, has the same sign as r²SCAN+rVV10.", "zero_point_term_to_add_eV": {"r²SCAN+rVV10": 0.01}}, {"quantity": "reaction energy, with further reactions", "definition": "The energy of the path's end less that of the reactants apart. It's negative where the step releases energy. The product is the minimum in which this path ends, and may not be the lowest. It isn't that of the equation as written, since other bonds have changed too (in the path's end, W49–Ti65, W49–Cl66, W50–Cl66, W54–Cl66, W61–Ti65 and W64–Ti65 formed, and Ti65–Cl66 parted).", "eV": {"r²SCAN+rVV10": -4.01, "rev-vdW-DF2": -3.55, "RPBE": -1.69, "r²SCAN+rVV10 on a finer k-mesh": -3.94}, "agreement": "The slab's 2 methods with dispersion agree on the sign, and span 0.46 eV, or 11% of r²SCAN+rVV10's value. RPBE, without dispersion, has the same sign as r²SCAN+rVV10.", "zero_point_term_to_add_eV": {"r²SCAN+rVV10": 0.02}}, {"quantity": "reaction energy to the lowest product found", "definition": "The same equation's energy, to the lowest product of a separate search over sites and conformers, which a learned potential proposed and DFT relaxed. No path to that product was calculated. This case's series take this value. Its route or site, before it relaxed: with only the ligand brought to a W atom bonded to ten W. In it Ti65 is bonded to Cl69, Cl68, Cl67, W56, W51, W55 and W52; Cl66 is bonded to W52, W64 and W49.", "eV": {"r²SCAN+rVV10": -3.79, "rev-vdW-DF2": -3.35, "RPBE": -1.79, "r²SCAN+rVV10 on a finer k-mesh": -3.73}, "agreement": "The slab's 2 methods with dispersion agree on the sign, and span 0.44 eV, or 12% of r²SCAN+rVV10's value. RPBE, without dispersion, has the same sign as r²SCAN+rVV10."}], "states": {"about": "All of these are r²SCAN+rVV10's, unless a key names another method. An atom's number is its place in the cell, and a bonded neighbour is any atom within about 1.3 times the sum of the covalent radii, which at a saddle can be a mere contact. Energies count from the surface before the step, with any arriving gas far away. Where a molecule has no bound empty level, its LUMO is a state of its box. A d band's centre is taken from 10 eV below the Fermi level to 5 eV above. The dipole is the whole cell's, and is positive where its positive end is on top.", "in_order": [{"state": "the surface before the step", "is": "a minimum", "bonded_neighbours_Å": {"W52": "10 W at 2.68 to 3.16", "W64": "10 W at 2.68 to 3.16"}, "bader_charges_e": {"W52": -0.06, "W64": -0.06}, "work_function_eV": 4.99, "d_band_centres_from_the_fermi_level_eV": {"W52": -0.2, "W64": -0.2}, "dipole_e_Å": 0.06}, {"state": "the arriving gas", "is": "a molecule of TiCl₄", "lengths_Å": {"Ti65–Cl67": 2.17}, "bonded_neighbours_Å": {"Ti65": "Cl69 2.17, Cl67 2.17, Cl68 2.17, Cl66 2.17", "Cl67": "Ti65 2.17"}, "bader_charges_e": {"Ti65": 2.03, "Cl67": -0.51}, "homo_lumo_gap_eV": {"r²SCAN+rVV10": 4.07}}, {"state": "the adsorbed complex", "is": "a minimum off the path, the lowest that was found with the gas whole and none of the step's bonds parted, which may lie at another site", "energy_eV": -3.78, "lengths_Å": {"Ti65–Cl67": 2.41, "Ti65–W49": 2.7, "Ti65–W64": 2.7}, "bonded_neighbours_Å": {"W49": "Cl68 2.53, 10 W at 2.70 to 3.27, Ti65 2.70", "W64": "Cl66 2.53, 10 W at 2.70 to 3.27, Ti65 2.70", "Ti65": "Cl66 2.40, Cl68 2.40, Cl67 2.41, Cl69 2.41, W49 2.70, W64 2.70, W52 3.02, W61 3.02", "Cl67": "Ti65 2.41, W52 2.50"}, "bader_charges_e": {"W49": 0.07, "W64": 0.07, "Ti65": 1.51, "Cl67": -0.64, "sum over the atoms from the gas": -1.04}, "work_function_eV": 4.66, "dipole_e_Å": 0.27, "other_bonds_since_the_reactants": "W49–Ti65, W49–Cl68, W52–Cl67, W61–Ti65, W61–Cl69, W64–Ti65 and W64–Cl66 formed"}, {"state": "the path's start", "is": "no minimum, but the point from which DFT's free relaxation began, as the potential's search placed it", "energy_eV": -0.47, "lengths_Å": {"Ti65–Cl67": 2.18, "Ti65–W52": 4.8, "Cl67–W64": 3.87}}, {"state": "the path's end", "is": "a minimum", "energy_eV": -4.01, "lengths_Å": {"Ti65–Cl67": 3.31, "Ti65–W52": 2.91, "Cl67–W64": 2.61}, "bonded_neighbours_Å": {"W52": "Cl69 2.58, 10 W at 2.72 to 3.22, Ti65 2.91", "W64": "Cl67 2.61, Ti65 2.63, 10 W at 2.70 to 3.20", "Ti65": "Cl69 2.33, Cl68 2.34, W49 2.63, W64 2.63, W52 2.91, W61 3.03", "Cl67": "W60 2.49, W59 2.57, W64 2.61"}, "bader_charges_e": {"W52": 0.18, "W64": -0.04, "Ti65": 1.35, "Cl67": -0.65, "sum over the atoms from the gas": -1.29}, "work_function_eV": 4.42, "dipole_e_Å": 0.41, "other_bonds_since_the_reactants": "W49–Ti65, W49–Cl66, W50–Cl66, W52–Cl69, W54–Cl66, W59–Cl67, W60–Cl67, W61–Ti65 and 2 more formed, and Ti65–Cl66 parted"}]}, "structures": {"about": "Positions in Å of the reacting groups and the atoms that hold them, with the vacuum along +z. The slab is periodic in its plane, so two bonded atoms may be printed a cell apart. The minima and saddles are r²SCAN+rVV10's.", "the path's start": "W49 3.65 5.16 12.65; W50 2.74 7.74 12.65; W52 4.57 2.58 12.65; W54 5.48 7.74 12.65; W59 0.00 0.00 12.65; W60 -0.91 2.58 12.65; W61 0.91 5.16 12.65; W64 1.83 2.58 12.65; Ti65 4.65 2.70 17.45; Cl66 5.19 4.73 16.85; Cl67 2.86 2.11 16.35; Cl68 4.31 2.61 19.59; Cl69 6.27 1.36 16.89", "the path's end": "W49 3.69 5.16 12.65; W50 2.69 7.79 12.66; W52 4.55 2.59 12.79; W54 5.50 7.73 12.65; W59 0.02 -0.02 12.65; W60 -0.97 2.61 12.66; W61 0.92 5.15 12.75; W64 1.84 2.55 12.65; Ti65 2.79 3.84 14.74; Cl66 4.01 6.90 14.57; Cl67 0.31 1.66 14.57; Cl68 0.94 5.14 15.32; Cl69 4.63 2.54 15.37"}, "notes_on_the_results": {"doubts": ["Off the path, the search met a minimum at -3.89 eV in r²SCAN+rVV10, in which bonds have already changed (Ti65–Cl68 parted). So there may be an easier way, and no value counts from it.", "By the path's end, W49–Ti65, W49–Cl66, W50–Cl66, W54–Cl66, W61–Ti65 and W64–Ti65 formed, and Ti65–Cl66 parted too. The equation doesn't show that, and the energies include it."]}, "run_times": ["search for the step's paths with the learned potential PET-MAD and D3(BJ) (69 atoms): 1,296 s on 16 vCPUs (Intel Xeon).", "first guesses at the step's saddles with the learned potential PET-MAD and D3(BJ) (69 atoms): 269 s on 16 vCPUs (AMD EPYC).", "searches for saddles and their ends with a learned potential, and not DFT, 3 runs (69 atoms): 31 to 46 s each on one shared H100.", "turning groups about their bonds, with no energies: 4 s on 4 vCPUs (AMD EPYC).", "relaxations with a learned potential, and not DFT, 2 runs (69 atoms): 22 to 50 s each on one shared H100.", "checks of the proposed structures with the learned potential PET-MAD and D3(BJ), 2 runs (69 atoms): 23 to 82 s each on 8 vCPUs (AMD EPYC).", "r²SCAN+rVV10 relaxation in our DFT code, with the learned potential PET-MAD choosing the steps, 9 runs (64 to 69 atoms): 101 to 627 s each on 16 vCPUs (AMD EPYC, AMD EPYC 9755, Intel Xeon).", "r²SCAN+rVV10 single point in our DFT code, with a search for lower electronic states, 11 runs (64 to 69 atoms): 488 to 1,980 s each on 16 vCPUs (AMD EPYC, AMD EPYC 9755, Intel Xeon, Intel Xeon 6975P-C, Intel Xeon Platinum 8488C).", "r²SCAN+rVV10 relaxation of a molecule in our DFT code, with the learned potential PET-MAD choosing the steps (5 atoms): 15 s on 8 vCPUs (AMD EPYC).", "r²SCAN+rVV10 single point of a molecule in our DFT code, with a search for lower electronic states, 2 runs (5 atoms): 28 to 105 s each on 8 vCPUs (AMD EPYC, Intel Xeon).", "r²SCAN+rVV10 search for saddles and their ends in our DFT code, with the learned potential PET-MAD choosing the steps (69 atoms): 976 s on 16 vCPUs (AMD EPYC).", "search for the lowest product with the learned potential PET-MAD and D3(BJ) (69 atoms): 193 s on 16 vCPUs (AMD EPYC).", "rev-vdW-DF2 single point in our DFT code, with a search for lower electronic states, 2 runs (64 to 69 atoms): 390 to 925 s each on 16 vCPUs (AMD EPYC, Intel Xeon).", "RPBE single point in our DFT code, with a search for lower electronic states, 2 runs (64 to 69 atoms): 322 to 841 s each on 16 vCPUs (AMD EPYC, Intel Xeon 6975P-C).", "r²SCAN+rVV10 single point in our DFT code, with a search for lower electronic states (69 atoms): 1,220 s on 60 vCPUs (AMD EPYC).", "rev-vdW-DF2 single point of a molecule in our DFT code, with a search for lower electronic states (5 atoms): 15 s on 8 vCPUs (AMD EPYC).", "RPBE single point of a molecule in our DFT code, with a search for lower electronic states (5 atoms): 8 s on 8 vCPUs (AMD EPYC).", "r²SCAN+rVV10 single point in our DFT code, with a search for lower electronic states (64 atoms): 1,070 s on 32 vCPUs (Intel Xeon).", "rev-vdW-DF2 single points on 2 structures in our DFT code, with a search for lower electronic states (69 atoms): 1,225 s on 16 vCPUs (AMD EPYC 9755).", "RPBE single points on 2 structures in our DFT code, with a search for lower electronic states (69 atoms): 1,322 s on 16 vCPUs (AMD EPYC 9755).", "r²SCAN+rVV10 single points on 2 structures in our DFT code, with a search for lower electronic states (69 atoms): 971 s on 60 vCPUs (AMD EPYC).", "r²SCAN+rVV10 force constants by finite differences in our DFT code, 3 runs (64 to 69 atoms): 405 to 4,315 s each on 16 vCPUs (AMD EPYC, AMD EPYC 9755, Intel Xeon).", "r²SCAN+rVV10 force constants by finite differences in our DFT code (5 atoms): 82 s on 8 vCPUs (AMD EPYC)."]}